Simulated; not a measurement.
{"formula": "NaTi2(PO4)3", "space_group": "R-3c", "property": "large polarons", "method": {"name": "r²SCAN, by Fröhlich's model and Feynman's solution of it, from the band masses, the Born charges and the vibrations at Γ", "program": "dft", "known_error": "In our tests on six simple semiconductors and halides, the electrons' coupling lay within 20% of the value that follows from measurements in five (listed by Devreese, arXiv:cond-mat/0004497) and was half of it in CuCl (whose measured phonon we took from memory), and holes, edges of d or f bands and compounds of Pb, Bi or Po weren't tested."}, "notes": ["Masses are in electron masses, at the polar phonons' energy from each band edge, and α is the Fröhlich coupling. The model leaves out short-range forces, which can trap a carrier whatever its α.", "Here k is in the reciprocal vectors of the cell that is given.", "The remaining notes are on the crystal's structure and ground state.", "The gap in r²SCAN is typically 20 to 30% too narrow, by our tests."], "caution": "The crystal's structure or ground state is in some doubt; see the notes after the results.", "structure": {"cell": {"a": 8.541, "c": 21.722}, "sites": [["Na", "6b", 0, 0, 0], ["Ti", "12c", 0, 0, 0.1441], ["P", "18e", 0.2877, 0, 0.25], ["O", "36f", 0.0187, 0.1952, 0.1923], ["O", "36f", 0.0269, 0.1914, 0.913]], "relaxed_in": "r²SCAN", "starting_structure": "a calculated one from the Materials Project"}, "values": {"electron_frohlich_coupling": 9.62, "electron_polaron_binding_meV": null, "electron_polaron_mass_m_e": null, "hole_frohlich_coupling": 3.78, "hole_polaron_binding_meV": 362, "hole_polaron_mass_m_e": 5.3, "mean_longitudinal_polar_phonon_meV": 91}, "ground_state": {"method": "r²SCAN", "program": "dft", "energy_above_hull_meV_per_atom": 0, "magnetic_order": "none"}, "notes_on_the_results": {"notes": ["ε∞ is 3.52 and ε₀ is 13.6, and 1/ε∞ − 1/ε₀, as a mean over directions, is 0.210. The longitudinal polar modes that screen most lie between 60 and 152 meV.", "Electrons, at a point near k = (0.17, 0.17, 0): the conductivity mass is 22, and α uses ⟨√m⟩² = 13. Summed over the polar modes, α is 9.62, and with a mean phonon of 91 meV the length √(ħ/2mω) is 1.8 Å. The polaron is bound by 1150 meV, and its mass is 2100. The polaron's binding and mass count as no value, since so strongly coupled a carrier may well trap itself and hop, which a large polaron's model doesn't describe.", "Holes, at Γ: the conductivity mass is 2.0, and α uses ⟨√m⟩² = 2.0. Summed over the polar modes, α is 3.78, and with a mean phonon of 91 meV the length √(ħ/2mω) is 4.5 Å. The polaron is bound by 362 meV, and its mass is 5.3. With the band's anisotropy, the coupling adds to the polaron's mass, to first order, as α = 4.24 would in a round band. By direction and band, the masses run from about 1.3 to 5.3 or more, so one mass stands for them only roughly. So heavy a carrier, with so short a length, may really be a small polaron, which this model doesn't describe.", "Each band within 0.12 eV of an edge is calculated out to 0.4 Å⁻¹ from it, and interpolated smoothly between the calculated directions. The conductivity mass is from the carriers' mean squared speed in those bands, by Boltzmann's weights. Their kT is set to two fifths of the phonons' energy, so that a parabolic band's current would be carried at that energy.", "For the coupling and the range of masses, a band is taken as a parabola in each direction, which understates α and the polaron's mass where it flattens further out. Where it doesn't reach the phonons' energy, the parabola is fitted where it comes nearest to that, and is rough. In the coupling, a split-off band counts by its Boltzmann factor at 300 K, or is left out if it's over 0.04 eV away and flat in some direction. A polaron's mass is the conductivity mass times the factor that Feynman's whole solution gives for the ellipsoid that best fits its band.", "The remaining notes are on the crystal's structure and ground state.", "Learned potentials relaxed some other structures of this formula and put them higher, and DFT didn't calculate them, so one may still be lower."]}, "run_times": {"this_property": ["r²SCAN DFPT Γ-point phonons, permittivity and Born charges with their ground state (36 atoms, 3×3×3 k-mesh, further k-points of its own for the field's response): 3.2 min on 4 vCPUs (Intel Xeon 6975P-C).", "r²SCAN single point with band energies, 2 runs (36 atoms, 3×3×3 k-mesh): 17 s (bands at 197 k-points) and 35 s (bands at 56 k-points) on 16 vCPUs.", "Together these used 27 vCPU-minutes."]}}